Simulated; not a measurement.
{"formula": "Mg2ZrIr2", "space_group": "Cmmm", "property": "relaxed structure and formation energy", "method": {"name": "r²SCAN", "program": "our DFT code", "known_error": "On alloys and other crystals with few anions or none in our tests, it missed measured formation enthalpies by 0.05 eV per atom and volumes by 1.5% on average. Its competing phases and elements may have used any of our builds. Put on one zero, their energies agreed within 0.13 meV per atom in nine of ten, but about one magnetic run in fifty ended in another state."}, "notes": ["A learned potential took the relaxation's first steps, and DFT finished it. No distortion of lower symmetry was looked for, except any that an order of spins or orbitals brings, so the crystal may be unstable against one.", "The values with spin–orbit coupling rest on a further run, with no atom moved. All the others leave it out. In our tests on six compounds, our DFT code and VASP differed by 0.01 eV per atom on average in the coupling's effect on the formation energy.", "The hull is built from a list of measured and predicted phases of these elements, in the same method. Most of those were relaxed by a learned potential and then loosely by DFT, which in a few left the potential's cell as it was.", "In our tests the cohesive energies of 22 transition metals missed by 0.4 eV per atom on average, and a compound carries its elements' errors in proportion.", "The states at the Fermi level are averaged over about 0.1 eV.", "The formation energy is relative to hcp Mg, ω-Zr (lower in r²SCAN than its usual form) and fcc Ir.", "Our list of phases has no other structure of this formula, so none was compared."], "caution": "Some of these results are doubtful; see the notes after them.", "values": {"formation_energy_eV_per_atom": -0.579, "energy_above_hull_meV_per_atom": 103, "cohesive_energy_eV_per_atom": 5.25, "band_gap_eV": 0.0, "states_at_fermi_level_per_eV_per_atom": 0.3, "unenhanced_sommerfeld_coefficient_mJ_per_K2_per_mol_of_atoms": 0.72, "density_g_per_cm3": 9.35, "volume_Å3_per_atom": 18.61, "magnetic_order": "none", "formation_energy_with_spin_orbit_eV_per_atom": -0.562, "band_gap_with_spin_orbit_eV": 0.0, "states_at_fermi_level_with_spin_orbit_per_eV_per_atom": 0.31, "dimensions_of_bonding": 3, "is_polar": false, "nearest_neighbours_Å": {"Mg–Ir": 2.74, "Zr–Ir": 2.78}, "neighbours": {"Mg": "4 Ir at 2.74 Å and 6 Mg (2 at 3.13, 2 at 3.16 and 2 at 3.26 Å)", "Zr": "8 Ir at 2.78 Å and 4 Zr (2 at 3.13 and 2 at 3.16 Å)", "Ir": "4 Mg at 2.74 Å, 4 Zr at 2.78 Å and 4 Ir (2 at 3.13 and 2 at 3.16 Å)"}, "shortest_distances_of_other_pairs_Å": {"Mg–Zr": 3.28}, "lowest_mixture_of_other_formulas": [{"formula": "MgZrIr2", "space_group": "Fm-3m", "share_of_atoms": 0.673, "formation_energy_eV_per_atom": -0.839, "structure_is_from": "the Materials Project"}, {"formula": "Mg44Ir7", "space_group": "F-43m", "share_of_atoms": 0.232, "formation_energy_eV_per_atom": -0.228, "structure_is_from": "the Materials Project"}, {"formula": "MgZrIr", "space_group": "Pnma", "share_of_atoms": 0.096, "formation_energy_eV_per_atom": -0.685, "structure_is_by_analogy": true}], "energy_above_that_mixture_meV_per_atom": 103}, "structure": {"cell": {"a": 3.155, "b": 18.831, "c": 3.133}, "sites": [["Mg", "4i", 0, 0.1742, 0], ["Zr", "2a", 0, 0, 0], ["Ir", "4j", 0, 0.411, 0.5]], "relaxed_in": "r²SCAN", "before_relaxation": {"source": "a calculated one from the Alexandria database", "space_group": "Cmmm", "cell": {"a": 3.147, "b": 19.213, "c": 3.133}, "sites": [["Mg", "4i", 0, 0.1755, 0], ["Zr", "2a", 0, 0, 0], ["Ir", "4j", 0, 0.4103, 0.5]]}}, "notes_on_the_results": {"notes": ["In a separate calculation of its elastic constants at 0 K, a strain lowered the structure's energy, so it came out mechanically unstable. These values are for it undistorted.", "No lower state came from starting with parallel spins."]}, "run_times": {"relaxation_and_ground_state": ["The learned potential PET-MAD, first guess at the structure, which DFT may not use (5 atoms): 13 s on 4 vCPUs (AMD EPYC).", "Our DFT code, r²SCAN single point, 5 runs (5 atoms): from 5 s (336 k-points, light settings) to 9 s (960 k-points) on 4 vCPUs, summing to 38 s.", "Our DFT code, r²SCAN relaxation (5 atoms, 384 k-points, 7 steps): 34 s on 4 vCPUs (Intel Xeon).", "Our DFT code, r²SCAN relaxation (5 atoms, 960 k-points, 5 steps): 6 s on 16 vCPUs (AMD EPYC).", "Our DFT code, r²SCAN single point with band energies (5 atoms, 560 k-points, bands at 418 k-points): 7 s on 16 vCPUs (Intel Xeon).", "Our DFT code, r²SCAN single point with density of states (5 atoms, 243 k-points, 1,944-point k-mesh for the density of states): 14 s on 4 vCPUs (Intel Xeon).", "Our DFT code, r²SCAN+SOC single point with density of states (5 atoms, 243 k-points, 1,944-point k-mesh for the density of states): 16 s on 16 vCPUs (Intel Xeon).", "Together these used 14 vCPU-minutes."]}}